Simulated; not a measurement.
{"formula": "Sc6NiAg2", "space_group": "Amm2", "property": "electric field gradients and quadrupole couplings", "method": {"name": "r²SCAN", "program": "our DFT code", "known_error": "In our tests on 74 crystals, none a known magnet or with a U, 83 quadrupole couplings lay typically 10% from the measured ones, but small ones can be far off, and in four salts with nearly degenerate d orbitals Fe's Mössbauer splittings were mostly 1.6 to 3 times too large."}, "notes": ["The gradients are for atoms at rest. Vzz is the tensor's principal value of largest size. A coupling is the size of eQVzz/h, for the isotope's tabulated quadrupole moment Q (Stone, IAEA, INDC(NDS)-0833, 2021). A site's number counts its element's sites in the structure's order.", "The gradient at Ni is less sure than the known error says. In our repeats of gradients over 0.3 × 10²¹ V/m² that passed our other checks, our DFT code's and VASP's sizes differed by over a quarter at 17 of 48 sites of Ni and 12 of 44 of Ir, against 4% of all others.", "The gradients are those of the magnetic state, whose order, uneven filling of the orbitals or slight distortion can give a site a gradient or an asymmetry that the structure's symmetry forbids. Where it makes a site's atoms differ, the largest is given. An NQR line leaves out the hyperfine field of that order, which would split it.", "The remaining notes are on the crystal's structure and ground state.", "r²SCAN can give a metal moments that are too large, or that the real one lacks, and can choose the wrong order."], "caution": "Some of these results are doubtful; see the notes after them.", "values": {"sites": {"Sc1": {"Vzz_1e21_V_per_m2": 0.69, "asymmetry": 0.63, "Vzz_axis": "along b", "isotope": "45Sc", "quadrupole_coupling_size_MHz": 3.68, "highest_NQR_line_MHz": 0.755}, "Sc2": {"Vzz_1e21_V_per_m2": 0.44, "asymmetry": 0.32, "Vzz_axis": "along b", "isotope": "45Sc", "quadrupole_coupling_size_MHz": 2.36, "highest_NQR_line_MHz": 0.5}, "Sc3": {"Vzz_1e21_V_per_m2": -1.32, "asymmetry": 0.49, "Vzz_axis": "along a", "isotope": "45Sc", "quadrupole_coupling_size_MHz": 7.04, "highest_NQR_line_MHz": 1.47}, "Sc4": {"Vzz_1e21_V_per_m2": 1.83, "asymmetry": 0.78, "Vzz_axis": "at 79° to its shortest bond (to Ni)", "isotope": "45Sc", "quadrupole_coupling_size_MHz": 9.75, "highest_NQR_line_MHz": 1.95}, "Ni": {"Vzz_1e21_V_per_m2": 7.22, "asymmetry": 0.02, "isotope": "61Ni", "quadrupole_coupling_size_MHz": 28.3, "highest_NQR_line_MHz": 14.1}, "Ag": {"Vzz_1e21_V_per_m2": -11.1, "asymmetry": 0.19}}}, "structure": {"cell": {"a": 3.444, "b": 14.379, "c": 7.654}, "sites": [["Sc", "2a", 0, 0, 0], ["Sc", "2b", 0.5, 0, 0.366], ["Sc", "4d", 0, 0.1941, 0.3798], ["Sc", "4e", 0.5, 0.1245, 0.7147], ["Ni", "2a", 0, 0, 0.6234], ["Ag", "4e", 0.5, 0.1676, 0.0831]], "relaxed_in": "r²SCAN", "starting_structure": "a calculated one from the Alexandria database"}, "ground_state": {"method": "r²SCAN", "program": "our DFT code", "energy_above_hull_meV_per_atom": 68, "magnetic_order": "ferromagnetic"}, "notes_on_the_results": {"notes": ["At Ni and Ag, a coarser mesh of k-points may change the gradient by up to a quarter, or by 0.04 × 10²¹ V/m² where it is small."]}, "run_times": {"this_property": ["Our DFT code, r²SCAN single point with electric field gradients, 2 runs (9 atoms, spin-polarised): 54 s (936 k-points) and 5.8 min (2,176 k-points) on 16 vCPUs."]}}